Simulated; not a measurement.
{"formula": "Sc2Te3", "space_group": "Fddd", "property": "point defect", "of": {"defect": "F on Te's site", "site": ["Te", "16e", 0.378, 0.125, 0.125]}, "method": {"name": "HSE06 supercell at one k-point, with the atoms relaxed from where r²SCAN+rVV10 left them after a search in PBEsol, and corrected for its size, with r²SCAN+rVV10's changes of energy in a larger supercell of 120 atoms", "program": "VASP 6.6.1, with our DFT code for the band gap and the permittivities, and pydefect 0.10.1 for the correction", "known_error": "Twenty donors' levels were 0.13 eV from measured ones on average, but the eight deeper than 0.1 eV were 0.3 off and the worst 1.2; those tests had no larger supercell and no relaxation in the hybrid."}, "notes": ["Only the nearest neighbours are listed, so longer bonds may be left out. An element's sites are numbered in the order in which the structure lists them.", "A shallow level's depth isn't the hybrid's own, since the model takes its mass and permittivity from the study in r²SCAN.", "The remaining notes are on the crystal's structure and ground state.", "With spin–orbit coupling a gap in r²SCAN+rVV10 is usually too narrow, so it needn't be nearer the real one than the gap without."], "caution": "Some of these results are doubtful; see the notes after them.", "structure": {"origin_choice": 2, "cell": {"a": 8.255, "b": 11.661, "c": 24.681}, "sites": [["Sc", "16g", 0.125, 0.125, 0.0428], ["Sc", "16g", 0.125, 0.125, 0.3746], ["Te", "16e", 0.378, 0.125, 0.125], ["Te", "32h", 0.1247, 0.3749, 0.5419]], "relaxed_in": "r²SCAN+rVV10", "starting_structure": "a measured one from the Crystallography Open Database"}, "values": {"host_band_gap_eV": 0.61, "stable_charges": [1, 0], "transition_levels": [{"charges": "+1/0", "above_valence_band_eV": 0.61, "below_conduction_band_eV": 0.0, "kind": "shallow donor"}]}, "ground_state": {"method": "r²SCAN+rVV10", "program": "our DFT code", "energy_above_hull_meV_per_atom": 0, "magnetic_order": "none"}, "notes_on_the_results": {"notes": ["Charges from +1 to −1 were calculated, in a supercell of 60 atoms whose images lie 11.7 Å apart. There, at one mean-value k-point, away from Γ, VASP relaxed 26 defect structures with PBEsol, and then, with r²SCAN+rVV10, the best at each charge that the defect held. A relaxation stops, often at its first step in the second functional, once it is predicted to gain under 4 meV more in the first or 8 meV in the second, and that gain is counted. One that runs out of steps may have up to 50 meV left. The size correction (after Kumagai and Oba) uses a static permittivity of 22 to 23 by axis, from our DFT code's perturbation theory with r²SCAN. That functional gives this crystal a direct gap of only 0.26 eV, so the permittivity is a rough one, from a coarse k-mesh that avoids the points of high symmetry. Each of two sites of Te had its own search through the charges. The numbers here are for the site Te1, on which the defect costs least in r²SCAN+rVV10, to within 0.05 eV, at a charge of +1.", "VASP then relaxed the perfect cell and two of the defect's structures in HSE06, on the same lattice but without dispersion forces. The perfect cell's atoms moved by up to 0.02 Å, which gained 0.02 eV, and the defect's structures were given the same moves beforehand. The valence-band top is the perfect cell's highest level, moved by r²SCAN's step from its k-point to the true top. The gap of 0.61 eV is HSE06's by our DFT code on r²SCAN's structure, plus the 0.01 eV by which relaxing widened it at the cell's k-point. Spin–orbit coupling is left out, and may narrow that gap by up to a few tenths of an eV.", "With r²SCAN+rVV10, VASP also relaxed the states that are stable or nearly so in a larger supercell, of 120 atoms whose images lie 16.0 Å apart, and corrected them likewise. That changed their energies by +0.05 eV at +1. HSE06 wasn't run in that cell, and its energies at those charges are given the same changes.", "As the Fermi level rises through the gap, the defect's charge goes from +1 to 0. (+1/0) is shallow: no deeper state of its electron was found, and a hydrogen-like model with a calculated band mass of 0.36 free-electron masses binds it by under 0.01 eV. No negative state was found to be stable in the gap.", "Counting from the valence-band top, the study from r²SCAN+rVV10's energies, in HSE06's gap of 0.60 eV on r²SCAN's structure, has (+1/0) shallow, under 0.01 eV from the conduction-band bottom by a hydrogen-like model.", "At a charge of +1, it has 3 Sc at 2.16 to 2.33 Å, where Te had 4 Sc at 2.91 Å (of which 1 Sc is now 4.04 Å away), and lies 1.0 Å off the site.", "In HSE06 some of the charge is in a band at a charge of 0, so that state is left out.", "The defect's own relaxation in HSE06 gained 0.01 eV at +1.", "At a charge of −1 the extra electrons spread widely from each of the search's usual starting structures that settled in PBEsol, whose conduction band lies too low. So four distorted starting structures were relaxed again at a k-point where that band lies 0.18 eV higher. None gave a settled structure with those electrons localised in the gap. A DX centre isn't ruled out.", "The levels on the other site are only for information, and are from r²SCAN+rVV10's energies in the first supercell, counted from HSE06's valence-band top. On Te2 it costs 0.05 eV more in mid-gap, and has (+1/0) shallow, under 0.01 eV from the conduction-band bottom by a hydrogen-like model.", "These further numbers aren't settled. A state at a charge of 0 isn't counted, since some of the charge is in a band. If it is counted, then by HSE06's own states, at +1 and 0, (+1/0) lies 0.19 eV inside the conduction band. The energy of so spread an electron depends on the cell. At its one k-point, the perfect crystal's lowest empty level lies 0.38 eV above the conduction-band bottom, and the electron gains up to 0.07 eV by exchange with itself.", "Another form of this crystal is 1 meV per atom lower, so this one may be unstable to a distortion that this supercell can't hold.", "The remaining notes are on the crystal's structure and ground state.", "In r²SCAN+rVV10, a gap as narrow as this crystal's is often half the real one, or less."]}, "run_times": {"this_property": ["Our DFT code, r²SCAN single point (20 atoms, 25 k-points): 12 s on 4 vCPUs (AMD EPYC).", "Our DFT code, r²SCAN single point (20 atoms, 96 k-points): 12 s on 16 vCPUs (AMD EPYC).", "Our DFT code, r²SCAN single point with band energies, 2 runs (20 atoms, 48 k-points): 14 s (bands at 18 k-points) and 26 s (bands at 63 k-points) on 16 vCPUs (AMD EPYC).", "Our DFT code, HSE06 single point with band energies, 2 runs (20 atoms, 32 k-points): 2.6 min (bands at 4 k-points) and 3.7 min (bands at 1 k-point) on 32 vCPUs (AMD EPYC).", "Our DFT code, r²SCAN single point with band energies (20 atoms, 32 k-points, bands at 4 k-points): 3 s on one H100 GPU.", "Our DFT code, r²SCAN DFPT permittivity and Born charges with their ground state (20 atoms, 15 k-points): 76 s on one H100 GPU.", "Our DFT code, r²SCAN DFPT Γ-point phonons with their ground state (20 atoms, 15 k-points): 39 min on 16 vCPUs (AMD EPYC).", "pydefect, finite-size charge corrections, 25 runs: 2 to 3 s each on 4 vCPUs, summing to 59 s.", "Its runs, timed or not, include those on the perfect crystal, and the semilocal search for the defect's structures."]}}